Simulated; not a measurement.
{"formula": "CaVF6", "space_group": "P-1", "property": "effective masses", "method": {"name": "r²SCAN+U without spin–orbit coupling or phonons, as the bare bands' conductivity masses, averaged over each edge's carriers at 300 K", "program": "The DFT code and BoltzTraP2 26.3.1"}, "notes": ["A carrier's mass is the harmonic mean over directions.", "The distance to the next band is the least at one k-point, among the states within 0.1 eV of the edge.", "A density-of-states mass is that of one band with both spins which would hold as many carriers.", "The moments are held in their order, which a real crystal may have lost at 300 K. Another order, even of nearly the same energy, can halve or double a heavy mass.", "These masses can depend strongly on the U, and with the same U two codes differed by a quarter in one of our tests. Real carriers in such a crystal may hop as small polarons, which are left out.", "Coordinates of k are in the reciprocal axes of the conventional cell.", "The remaining notes are on the crystal's structure and ground state.", "The crystal's structure is within 0.1 Å of space group R-3.", "In our tests on five chlorides and bromides, the gap in r²SCAN with a U was up to 1.5 eV too narrow. We have tested no fluoride, whose gap may be several eV too narrow.", "r²SCAN+U can choose the wrong magnetic order, or give one to a crystal that really has none.", "A U can give moments to a compound with one d electron that really has none, as it does the metal SrVO₃, and VO₂, whose ions really pair.", "With a U, an order of the d orbitals can distort a crystal far more than it really does."], "caution": "Some of these results are doubtful; see the notes after them.", "values": {"electron_mass_mₑ": 18, "electron_masses_by_direction_mₑ": {"at 16° from [01−1]": 12, "at 17° from the normal to the bc plane": 19, "at 10° from [011]": 27}, "electron_density_of_states_mass_mₑ": 13, "effective_density_of_conduction_states_at_300_K_per_cm3": 1.2e+21, "conduction_bottom_at": "Γ", "distance_to_the_next_conduction_band_of_its_spin_eV": 0.0, "distance_to_the_conduction_bottom_of_the_other_spin_eV": 0.73, "hole_mass_mₑ": 21, "hole_masses_by_direction_mₑ": {"at 13° from [1−1−1]": 11, "at 17° from [1−11]": 32, "at 11° from [11−1]": 46}, "hole_density_of_states_mass_mₑ": 14, "effective_density_of_valence_states_at_300_K_per_cm3": 1.3e+21, "valence_top_at": "zone-boundary point k = (0, 0, 0.5)", "distance_to_the_next_valence_band_of_its_spin_eV": 2.67, "distance_to_the_valence_top_of_the_other_spin_eV": 2.72}, "structure": {"cell": {"a": 5.362, "b": 5.362, "c": 5.699, "alpha": 62.45, "beta": 62.12, "gamma": 60.53}, "sites": [["Ca", "1a", 0, 0, 0], ["V", "1h", 0.5, 0.5, 0.5], ["F", "2i", 0.1621, 0.7211, 0.7267], ["F", "2i", 0.2832, 0.6158, 0.2721], ["F", "2i", 0.3909, 0.167, 0.7203]], "relaxed_in": "r²SCAN+U (U = 1 eV on V)", "starting_structure": "a calculated one from the Open Quantum Materials Database"}, "ground_state": {"method": "r²SCAN+U", "program": "dft", "energy_above_hull_meV_per_atom": 0, "magnetic_order": "ferromagnetic", "kind_of_order_is_decided_in_this_method": false}, "notes_on_the_results": {"notes": ["HSE06 puts the valence top at zone-boundary point k = (0.5, 0.5, 0.5), so the holes' masses may differ from these.", "The gap of these bands, 1.40 eV, is well under HSE06's, 3.33, but HSE06 can overstate the gaps of such compounds, so either may be the nearer.", "The remaining notes are on the crystal's structure and ground state.", "The crystal's relaxation moved far from the starting structure.", "The crystal's relaxation began in space group Fm-3m with 8 atoms in the primitive cell, and didn't keep that symmetry.", "The magnetic order is undecided, since the lowest states are too close to rank with confidence.", "The gap depends on the order: in r²SCAN+U and on the same k-points, another state, with opposed spins and no net moment, has a gap that is 0.07 eV wider."], "on_the_method": {"known_error": "We have no test on magnets or on bands as narrow as its electrons' and holes', whose masses depend strongly on the functional and the U, and whose real carriers often hop as small polarons."}}, "run_times": {"this_property": ["r²SCAN+U single point with band energies, 4 runs (8 atoms, 392 k-points, spin-polarised): from 21 s to 24 s (both of those: bands at 320 k-points) on 16 vCPUs (AMD EPYC), summing to 90 s.", "BoltzTraP2, band interpolation and Boltzmann transport (8 atoms, 3 bands, 491 irreducible k-points): 6 s on 4 vCPUs (Intel Xeon).", "Together these used 24 vCPU-minutes."]}}